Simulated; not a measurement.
{"formula": "AuGe12Si16P3", "space_group": "P1", "property": "electric field gradients and quadrupole couplings", "method": {"name": "r²SCAN", "program": "dft", "known_error": "These runs use's own PAW data, which differ from the ground state's."}, "notes": ["The gradients are for atoms at rest. Vzz is the tensor's principal value of largest size. A coupling is the size of eQVzz/h, for the isotope's tabulated quadrupole moment Q (Stone, IAEA, INDC(NDS)-0833, 2021). A site's number counts its element's sites in the structure's order.", "Spin–orbit coupling is left out, which can move the gradients at and beside Au. In our tests it moved some heavy elements' by next to nothing, and Bi's in Bi₂Se₃ by over half.", "The remaining notes are on the crystal's structure and ground state.", "In an intermetallic compound, boride, carbide or silicide of a transition metal, the gap in r²SCAN can be too wide as well as too narrow."], "caution": "Some of these results are doubtful; see the notes after them.", "structure": {"cell": {"a": 6.746, "b": 10.312, "c": 10.318, "alpha": 81.79, "beta": 83.81, "gamma": 71.05}, "sites": [["Au", "1a", 0.0025, 0.0001, -0.0016], ["Ge", "1a", 0.3565, 0.8027, 0.343], ["Ge", "1a", 0.359, 0.6727, 0.7195], ["Ge", "1a", 0.3691, 0.29, 0.8486], ["Ge", "1a", 0.4895, 0.1846, 0.4176], ["Ge", "1a", 0.4971, 0.5624, 0.2954], ["Ge", "1a", 0.5029, 0.0498, 0.7939], ["Ge", "1a", 0.8637, 0.3545, 0.6553], ["Ge", "1a", 0.8649, 0.6155, 0.9112], ["Ge", "1a", 0.8811, 0.9842, 0.7858], ["Ge", "1a", 0.9808, 0.3756, 0.8658], ["Ge", "1a", 0.9876, 0.1196, 0.5964], ["Ge", "1a", 0.9906, 0.5025, 0.4829], ["Si", "1a", 0.361, 0.5525, 0.0918], ["Si", "1a", 0.3615, 0.0432, 0.5917], ["Si", "1a", 0.365, 0.1708, 0.2078], ["Si", "1a", 0.3664, 0.4212, 0.468], ["Si", "1a", 0.4885, 0.4334, 0.6723], ["Si", "1a", 0.4943, 0.8134, 0.5468], ["Si", "1a", 0.5002, 0.3178, 0.0473], ["Si", "1a", 0.5056, 0.9322, 0.1678], ["Si", "1a", 0.8647, 0.7353, 0.5346], ["Si", "1a", 0.8667, 0.1077, 0.3917], ["Si", "1a", 0.8702, 0.8585, 0.1607], ["Si", "1a", 0.8753, 0.479, 0.2786], ["Si", "1a", 0.9797, 0.8725, 0.3621], ["Si", "1a", 0.9799, 0.7556, 0.7336], ["Si", "1a", 0.9869, 0.6295, 0.1172], ["Si", "1a", 0.9895, 0.2511, 0.2258], ["P", "1a", 0.374, 0.9175, 0.9732], ["P", "1a", 0.4883, 0.6941, 0.9272], ["P", "1a", 0.8609, 0.2372, 0.0348]], "relaxed_in": "r²SCAN", "starting_structure": "a calculated one from the Open Quantum Materials Database"}, "values": {"sites": {"Au": {"Vzz_1e21_V_per_m2": -12.4, "asymmetry": 0.31, "Vzz_axis": "at 13° to its shortest bond (to Si)", "isotope": "197Au", "quadrupole_coupling_size_MHz": 164, "highest_NQR_line_MHz": 83.3}, "Ge1": {"Vzz_1e21_V_per_m2": 3.21, "asymmetry": 0.99, "isotope": "73Ge", "quadrupole_coupling_size_MHz": 15.2, "highest_NQR_line_MHz": 2.32}, "Ge2": {"Vzz_1e21_V_per_m2": 15.0, "asymmetry": 0.14, "isotope": "73Ge", "quadrupole_coupling_size_MHz": 71.1, "highest_NQR_line_MHz": 11.8}, "Ge3": {"Vzz_1e21_V_per_m2": 2.8, "asymmetry": 0.55, "isotope": "73Ge", "quadrupole_coupling_size_MHz": 13.3, "highest_NQR_line_MHz": 2.16}, "Ge4": {"Vzz_1e21_V_per_m2": 2.2, "asymmetry": 0.72, "isotope": "73Ge", "quadrupole_coupling_size_MHz": 10.4, "highest_NQR_line_MHz": 1.66}, "Ge5": {"Vzz_1e21_V_per_m2": 1.21, "asymmetry": 0.95, "isotope": "73Ge", "quadrupole_coupling_size_MHz": 5.75, "highest_NQR_line_MHz": 0.884}, "Ge6": {"Vzz_1e21_V_per_m2": 9.47, "asymmetry": 0.85, "isotope": "73Ge", "quadrupole_coupling_size_MHz": 44.9, "highest_NQR_line_MHz": 7.03}, "Ge7": {"Vzz_1e21_V_per_m2": 2.98, "asymmetry": 0.75, "isotope": "73Ge", "quadrupole_coupling_size_MHz": 14.1, "highest_NQR_line_MHz": 2.24}, "Ge8": {"Vzz_1e21_V_per_m2": 12.8, "asymmetry": 0.31, "isotope": "73Ge", "quadrupole_coupling_size_MHz": 60.5, "highest_NQR_line_MHz": 10.0}, "Ge9": {"Vzz_1e21_V_per_m2": -8.16, "asymmetry": 0.39, "isotope": "73Ge", "quadrupole_coupling_size_MHz": 38.7, "highest_NQR_line_MHz": 6.37}, "Ge10": {"Vzz_1e21_V_per_m2": 3.51, "asymmetry": 0.61, "isotope": "73Ge", "quadrupole_coupling_size_MHz": 16.7, "highest_NQR_line_MHz": 2.69}, "Ge11": {"Vzz_1e21_V_per_m2": 4.01, "asymmetry": 0.41, "isotope": "73Ge", "quadrupole_coupling_size_MHz": 19.0, "highest_NQR_line_MHz": 3.13}, "Ge12": {"Vzz_1e21_V_per_m2": 2.63, "asymmetry": 0.52, "isotope": "73Ge", "quadrupole_coupling_size_MHz": 12.5, "highest_NQR_line_MHz": 2.03}, "Si1": {"Vzz_1e21_V_per_m2": 4.3, "asymmetry": 0.19}, "Si2": {"Vzz_1e21_V_per_m2": -1.05, "asymmetry": 0.94}, "Si3": {"Vzz_1e21_V_per_m2": 0.7, "asymmetry": 0.86}, "Si4": {"Vzz_1e21_V_per_m2": -0.48, "asymmetry": 0.93}, "Si5": {"Vzz_1e21_V_per_m2": 1.39, "asymmetry": 0.68}, "Si6": {"Vzz_1e21_V_per_m2": 1.98, "asymmetry": 0.75}, "Si7": {"Vzz_1e21_V_per_m2": 1.8, "asymmetry": 0.41}, "Si8": {"Vzz_1e21_V_per_m2": -3.34, "asymmetry": 0.87}, "Si9": {"Vzz_1e21_V_per_m2": 1.17, "asymmetry": 1.0}, "Si10": {"Vzz_1e21_V_per_m2": -1.14, "asymmetry": 0.67}, "Si11": {"Vzz_1e21_V_per_m2": -3.12, "asymmetry": 0.25}, "Si12": {"Vzz_1e21_V_per_m2": 1.34, "asymmetry": 0.93}, "Si13": {"Vzz_1e21_V_per_m2": -1.7, "asymmetry": 0.99}, "Si14": {"Vzz_1e21_V_per_m2": -2.66, "asymmetry": 0.82}, "Si15": {"Vzz_1e21_V_per_m2": -2.58, "asymmetry": 0.64}, "Si16": {"Vzz_1e21_V_per_m2": 2.32, "asymmetry": 0.44}, "P1": {"Vzz_1e21_V_per_m2": 8.82, "asymmetry": 0.9}, "P2": {"Vzz_1e21_V_per_m2": 3.17, "asymmetry": 0.18}, "P3": {"Vzz_1e21_V_per_m2": -5.11, "asymmetry": 0.26}}}, "ground_state": {"method": "r²SCAN", "program": "dft", "energy_above_hull_meV_per_atom": 72, "magnetic_order": "none"}, "notes_on_the_results": {"notes": ["By Löwdin's projections in the DFT code, Au's d orbitals hold 9.60 electrons, and dxy + dx²−y² − (dxz + dyz)/2 − dz² is 0.00, with z along the axis of Vzz. These counts move charge from anions to cations, so they compare only between sites with like neighbours, and to about 0.03 electron. A positive imbalance makes Vzz more positive, but uneven p orbitals, which aren't counted, often outweigh it.", "The gradient at Au is less sure than the known error says. Those of linear gold(I) were 11 to 38% too small, and those of square-planar gold(III) up to 1.9 mm/s off, most of all where the measured one is near zero.", "Where the asymmetry is near 1, Vzz's sign and axis say little.", "The remaining notes are on the crystal's structure and ground state.", "The ground state's band edges weren't searched for again with spin–orbit coupling, so its gap with that may be too wide."]}, "run_times": {"this_property": ["r²SCAN single point with electric field gradients (32 atoms, 72 k-points): 1.9 min on 4 vCPUs (Intel Xeon).", "r²SCAN single point (32 atoms, 72 k-points): 73 s on 16 vCPUs (AMD EPYC).", "Together these used 27 vCPU-minutes."]}}